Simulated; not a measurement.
{"film": "amorphous InGaZnO₄", "defect": "one added H", "method": "Plane-wave PAW DFT in VASP 6.6.1, with the potentials In_d, Ga_d_GW, Zn, O and H, at 450 eV, in a periodic amorphous cell of about 72 metal atoms, made self-consistent at the one k-point (¼, ¼, ¼). Each run begins with a rough one in PBEsol, which in a charged cell gives a BRMIX warning, as it starts from neutral atoms. Every run is a single point at a structure that r²SCAN relaxed in our DFT code, in a cell that a learned potential had quenched. A defect's structure is a minimum from a search about one site. It needn't be the lowest there, nor its charge the stable one. The cell has one defect for about 100 O, and a uniform background cancels any charge. Its O are matched to the perfect film's by the least movement, which also names any vacant site, and a distance from the defect is from the nearest of that site and its H. The O K edge is the absorption of X-rays by one O's 1s electron, in the dipole approximation, as the mean of three polarisations. The cell is made self-consistent, without spin, with a whole 1s electron or half of one taken from that O and from the cell, in the meta-GGA r²SCAN or LAK. With that density held, the empty levels are found at four special k-points. A line's energy is its level, plus the cost in total energy of the whole hole in the same functional, plus one constant for each method, which puts crystalline ZnO's highest peak at 537.6 eV, the median of seven published spectra, which span 1.1 eV. Lines are Gaussians, 1 eV wide at half height, and there are no vibrations or excitations of a second electron. Everything is for 528 to 548 eV. The edge is where the cross-section first reaches 0.25 Mb, the mean energy is weighted by it, and a peak is a maximum that stands out by 3% of the highest. An initial-state shift is the depth of r²SCAN's 1s level with no hole, less the mean in the perfect cell. For that, the levels of the half of the atoms that lie furthest from the defect are aligned with the perfect cell's. The O is the hydroxyl's, or at a vacancy the one within 4 Å whose level the vacancy changes most, up or down. It's compared with the O at the same site of the perfect film. A film's spectrum would be the mean over all its O. The initial-state shifts aren't corrected for the charged defect's periodic images or background. In, Ga and Zn count as bonded to O within 2.65, 2.35 and 2.5 Å, and to H within 2.45, 2.2 and 2.25, and H to O within 1.3.", "film's_making": "The film is modelled by 8 cubic, periodic and stoichiometric cells of 168 atoms, with no surface and no hydrogen of their own. A learned potential cooled each from a melt, at 10 K/ps from 1,900 to 700 K, at no pressure. r²SCAN relaxed the cells to zero pressure, though a cube keeps a shear stress of about 1 GPa, and aged them: it put a vacancy (neutral, and +2) or a proton at each O, or a hydride beside each metal atom, relaxed, undid that and relaxed again, and kept any form that was over 0.04 eV lower with no O–O or metal–metal bond. A wider search can still find lower ones. A sputtered or ALD film isn't made so, and its structure may differ.", "known_errors": "At three sites in r²SCAN with a whole hole, a 3×3×3 mesh in place of the four k-points changed the cross-section by 1% on average, and moved the edge and peaks by at most 0.1 eV, though a faint peak can come or go. No larger cell was tried, and no second code has repeated a spectrum.", "lab_check": "Six measured peaks of crystalline β-Ga₂O₃, In₂O₃ and Mg(OH)₂ were compared with our nearest ones. On the scale that we had fixed beforehand, from the highest peaks of ZnO and MgO, r²SCAN's with a whole hole were 1.0 eV off on average, or 30% of the peaks' spacing, which misses our bar of 15%. That matched different peaks of MgO, so after seeing the spectra we set the scale here on ZnO alone. On it the miss is 0.5 eV (15%) with a whole hole in either functional, which is no fresh test. Half a hole does as well on the oxides, but gives no separate first peak in the hydroxide. The heights weren't checked, and we found no measured spectrum of a film like these or of a defect.", "series": "O K edges: added H atoms in amorphous InGaZnO₄", "cell": {"name": "cell 8, site 111", "atoms_with_no_defect": "In24 Ga24 Zn24 O96", "side_Å": 12.92, "film's_density_g/cm³": 5.84}, "charge": "+1", "hydrogen_is": "a hydroxyl", "atoms_within_4_Å_of_the_defect_or_described_below,_by_their_numbers_in_this_cell,_xyz_in_Å": "H 168: 0.00 0.00 0.00; O 111: 0.30 0.11 0.93; O 116: 0.04 -0.27 -2.08; Zn 51: 2.17 -0.53 0.96; O 110: -1.17 2.29 -0.17; In 5: 0.35 2.23 1.50; In 19: -1.64 -0.40 2.34; Zn 48: 2.00 -0.27 -2.08; In 12: 0.31 2.34 -1.69; O 131: 2.54 -1.52 -0.68; Zn 62: -0.41 -2.29 -2.19; O 158: -0.72 -2.29 2.13; O 133: -2.17 -2.38 -1.03; O 79: -1.44 1.70 2.57; O 153: 2.34 1.65 -1.91; Zn 64: -1.15 -3.22 0.53; Zn 57: -2.78 1.71 -1.30; O 159: 3.40 0.90 0.74; O 91: 1.54 3.31 0.17; O 82: -3.36 -0.80 1.25; Ga 42: -3.51 -1.20 -0.53; O 96: 0.27 -3.69 -0.70; Zn 59: -1.16 0.07 -3.59; O 136: 2.33 -1.46 2.73; O 85: -1.66 1.96 -2.92; Ga 32: 0.65 -2.02 3.31", "about_this_form": ["A wider search in r²SCAN has since found a lower form at this site and charge.", "The film doesn't go back once this defect is undone, so its changes include a lasting rearrangement."], "O": "atom 111", "is": "a hydroxyl's O", "neighbours_(and_how_many_O_each_metal_has)": "Zn at 1.98 Å (4 O), In at 2.20 Å (6 O), In at 2.46 Å (6 O); H at 0.980 Å", "from_the_defect_Å": 0.98, "in_the_perfect_film": "Zn at 1.90 Å (3 O), Zn at 1.96 Å (4 O), In at 2.15 Å (6 O), In at 2.35 Å (6 O)", "moved_from_there_Å": 0.17, "initial-state_shift_in_r²SCAN_eV": 0.91, "of_which_the_change_from_the_perfect_film_eV": 0.65, "absorption_in_the_perfect_film": {"cross-section_in_Mb_at_every_0.5_eV_from_528_eV": {"r²SCAN, whole hole": "0.00 0.00 0.00 0.00 0.00 0.01 0.03 0.10 0.25 0.56 0.94 1.12 1.03 0.89 0.76 0.69 0.68 0.70 0.74 0.73 0.73 0.71 0.65 0.56 0.48 0.43 0.47 0.50 0.46 0.42 0.39 0.38 0.38 0.35 0.35 0.37 0.39 0.37 0.33 0.31 0.31", "r²SCAN, half a hole": "0.00 0.00 0.00 0.00 0.00 0.02 0.06 0.15 0.31 0.53 0.81 1.01 1.11 1.06 0.87 0.77 0.79 0.86 0.88 0.90 0.93 0.88 0.79 0.66 0.57 0.60 0.66 0.63 0.58 0.53 0.50 0.48 0.45 0.41 0.41 0.44 0.43 0.39 0.37 0.35 0.35", "LAK, whole hole": "0.00 0.00 0.00 0.00 0.00 0.01 0.04 0.11 0.28 0.59 0.94 1.09 0.98 0.85 0.73 0.66 0.66 0.69 0.71 0.67 0.67 0.67 0.62 0.55 0.47 0.42 0.45 0.48 0.46 0.42 0.38 0.37 0.37 0.35 0.34 0.36 0.38 0.37 0.32 0.31 0.30"}, "peaks_in_eV_(and_Mb)": {"r²SCAN, whole hole": "533.5 (1.12), 537.1 (0.75), 541.4 (0.50), 546.0 (0.39)", "r²SCAN, half a hole": "534.1 (1.11), 537.9 (0.93), 541.0 (0.66), 545.6 (0.44)", "LAK, whole hole": "533.5 (1.09), 536.9 (0.72), 541.5 (0.48), 546.0 (0.38)"}, "edge_eV": {"r²SCAN, whole hole": 531.99, "r²SCAN, half a hole": 531.84, "LAK, whole hole": 531.93}, "mean_energy_eV": {"r²SCAN, whole hole": 538.46, "r²SCAN, half a hole": 538.65, "LAK, whole hole": 538.45}}, "absorption_with_the_defect": {"cross-section_in_Mb_at_every_0.5_eV_from_528_eV": {"r²SCAN, whole hole": "0.00 0.00 0.00 0.00 0.00 0.00 0.00 0.00 0.01 0.04 0.09 0.21 0.44 0.75 0.96 1.02 1.16 1.21 1.10 1.05 1.08 1.08 1.04 0.90 0.72 0.58 0.49 0.44 0.44 0.45 0.43 0.37 0.32 0.29 0.29 0.33 0.36 0.37 0.40 0.41 0.39", "r²SCAN, half a hole": "0.00 0.00 0.00 0.00 0.00 0.00 0.00 0.01 0.02 0.06 0.11 0.22 0.37 0.58 0.75 0.79 0.81 0.84 0.84 0.91 1.00 1.15 1.35 1.44 1.24 0.96 0.79 0.72 0.70 0.65 0.55 0.47 0.41 0.35 0.37 0.40 0.42 0.45 0.46 0.45 0.42", "LAK, whole hole": "0.00 0.00 0.00 0.00 0.00 0.00 0.00 0.00 0.01 0.04 0.09 0.20 0.42 0.74 1.00 1.08 1.21 1.23 1.07 1.02 1.07 1.01 0.93 0.84 0.69 0.57 0.49 0.43 0.42 0.44 0.44 0.39 0.34 0.30 0.29 0.32 0.35 0.36 0.39 0.40 0.39"}, "peaks_in_eV_(and_Mb)": {"r²SCAN, whole hole": "536.3 (1.22), 538.2 (1.09)", "r²SCAN, half a hole": "539.4 (1.44), 547.0 (0.46)", "LAK, whole hole": "536.3 (1.26), 538.0 (1.07)"}, "edge_eV": {"r²SCAN, whole hole": 533.61, "r²SCAN, half a hole": 533.62, "LAK, whole hole": 533.65}, "mean_energy_eV": {"r²SCAN, whole hole": 539.23, "r²SCAN, half a hole": 539.88, "LAK, whole hole": 539.21}}, "change_from_the_perfect_film_eV": {"edge": {"r²SCAN, whole hole": 1.61, "r²SCAN, half a hole": 1.78, "LAK, whole hole": 1.72}, "mean energy": {"r²SCAN, whole hole": 0.77, "r²SCAN, half a hole": 1.23, "LAK, whole hole": 0.77}}, "run_times": ["r²SCAN ground state, with core levels and field gradients, in VASP, 2 runs (168 to 169 atoms): 492 to 896 s each on 16 vCPUs (AMD EPYC).", "r²SCAN single point with a core hole, and its absorption at that density, in VASP, 2 runs (168 to 169 atoms): 2,788 to 2,837 s each on 16 vCPUs (AMD EPYC).", "r²SCAN single point with half a core hole, and its absorption at that density, in VASP, 2 runs (168 to 169 atoms): 2,260 to 2,664 s each on 16 vCPUs (AMD EPYC).", "LAK single point with a core hole, and its absorption at that density, in VASP, 2 runs (168 to 169 atoms): 1,939 to 2,314 s each on 16 vCPUs (AMD EPYC, Intel Xeon).", "LAK ground state, with core levels and field gradients, in VASP, 2 runs (168 to 169 atoms): 868 to 1,145 s each on 16 vCPUs (AMD EPYC)."]}